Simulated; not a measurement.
{"formula": "Ba4Sn3O10", "space_group": "I4/mmm", "property": "Seebeck coefficient against doping and temperature", "of": {"carriers": "electrons"}, "method": {"name": "Boltzmann equation at a constant relaxation time, on r²SCAN's bands with spin–orbit coupling", "program": "The DFT code and BoltzTraP2 26.3.1", "known_error": "In our only tests with gaps over 1 eV in r²SCAN, on three oxides and TiCoSb, whose gaps reach 2.2 eV, it fell short of all 14 measured coefficients, typically by a third. Our checks add no k-points between the lines that a note describes, so a value can occasionally be off by several times what they show, above all where many bands cross near an edge, as in a supercell."}, "notes": ["Each mass is that of one parabolic band with as many electrons and the same conductivity or Seebeck coefficient.", "The values without an axis are for grains of all orientations side by side.", "While one sign of carrier conducts, the coefficient depends on how the relaxation time changes with energy, and not on its length. The second set of values has scattering in proportion to the density of states, which in doped crystals missed measurements by more, nearly always falling short, and sometimes had the wrong sign.", "The highest power factor is sought among the dopings of 10¹⁷ to 10²¹ per cm³ that give the coefficient the carriers' own sign, and leave the Fermi level within 0.5 eV of the gap.", "Doping only moves the Fermi level in the static crystal's bands, which is crude at 10²¹ per cm³. Phonon drag and polarons are left out, and whether the crystal can be so doped or so heated isn't calculated.", "The remaining notes are on the crystal's structure and ground state.", "The gap of an oxide of Zn, Cd, In or tetravalent Sn in r²SCAN is often half the real one."], "caution": "Some of these results are doubtful; see the notes after them.", "values": {"net_doping_per_cm3": [1e+18, 1e+19, 1e+20, 1e+21], "seebeck_coefficient_microvolt_per_K": {"300 K": [-367, -182, -54, null], "600 K": [-460, -266, -97, null], "900 K": [-509, -312, -129, null]}, "seebeck_coefficient_with_scattering_by_density_of_states_microvolt_per_K": {"300 K": [-314, -133, -46, null], "600 K": [-410, -220, -82, null], "900 K": [-470, -276, -113, null]}, "seebeck_coefficient_by_axis_microvolt_per_K": {"a": {"300 K": [-372, -187, -57, null], "600 K": [-467, -273, -101, null], "900 K": [-515, -319, -133, null]}, "c": {"300 K": [-343, -152, 2, null], "600 K": [-405, -208, -21, null], "900 K": [-438, -240, -43, null]}}, "conductivity_over_relaxation_time_1e18_per_ohm_m_s": {"300 K": [0.078, 0.77, 6.5, null], "600 K": [0.072, 0.71, 6.4, null], "900 K": [0.068, 0.67, 6.3, null]}, "conductivity_over_relaxation_time_by_axis_1e18_per_ohm_m_s": {"a": {"300 K": [0.099, 0.98, 9.2, null], "600 K": [0.096, 0.95, 9.1, null], "900 K": [0.093, 0.93, 8.9, null]}, "c": {"300 K": [0.037, 0.34, 1.2, null], "600 K": [0.025, 0.23, 1.0, null], "900 K": [0.018, 0.17, 0.88, null]}}, "fermi_level_above_the_conduction_band_bottom_eV": {"300 K": [-0.04, 0.03, 0.18, null], "600 K": [-0.15, -0.02, 0.17, null], "900 K": [-0.27, -0.09, 0.16, null]}, "conductivity_mass_in_electron_masses": {"300 K": [0.36, 0.37, 0.43, null], "600 K": [0.39, 0.4, 0.44, null], "900 K": [0.42, 0.42, 0.45, null]}, "seebeck_mass_in_electron_masses": {"300 K": [0.37, 0.38, 0.39, null], "600 K": [0.39, 0.39, 0.37, null], "900 K": [0.38, 0.37, 0.36, null]}, "highest_power_factor_over_relaxation_time_1e10_W_per_m_K2_s": {"300 K": 2.7, "600 K": 6.9, "900 K": 11}, "doping_at_that_power_factor_per_cm3": {"300 K": 2e+19, "600 K": 4e+19, "900 K": 7e+19}, "seebeck_coefficient_at_that_power_factor_microvolt_per_K": {"300 K": -124, "600 K": -151, "900 K": -160}, "gap_of_these_bands_eV": 2.21}, "structure": {"cell": {"a": 4.143, "c": 29.83}, "sites": [["Ba", "4e", 0, 0, 0.2969], ["Ba", "4e", 0, 0, 0.4313], ["Sn", "2a", 0, 0, 0], ["Sn", "4e", 0, 0, 0.1387], ["O", "4c", 0, 0.5, 0], ["O", "4e", 0, 0, 0.0692], ["O", "4e", 0, 0, 0.2078], ["O", "8g", 0, 0.5, 0.1379]], "relaxed_in": "r²SCAN", "starting_structure": "a calculated one from the Alexandria database"}, "ground_state": {"method": "r²SCAN", "program": "dft", "energy_above_hull_meV_per_atom": 0, "magnetic_order": "none"}, "notes_on_the_results": {"notes": ["The bands have a gap of 2.21 eV, against a gap of 2.20 eV without spin–orbit coupling.", "The sums count the calculated bands' states within 1.2 eV of the band edges, with BoltzTraP2's limit on the Fermi function's argument (fd._FD_XMAX) set to 60. For the second set, our script finds the mean squared velocity at each energy in bins of 0.005 meV, on up to eight randomly shifted k-meshes.", "BoltzTraP2 interpolated the bands from 132 k-points that symmetry leaves distinct, and misses further points near the edges by about 3 meV. The crystal's lattice planes lie up to 14.9 Å apart, so each k-point near a band edge was put on a line of 12 across the zone, at right angles to those planes. As a check, the sums were repeated with lines of half as many, and with a Fourier series that is smoother from one line to the next, each time with other random shifts. That changes the given tables of Seebeck coefficients and conductivities by 1% or less, with a coefficient's size taken as at least 86 μV/K and at most 500.", "A null Seebeck coefficient at one doping is where the Fermi level would lie over 0.5 eV beyond the gap, which wasn't calculated."]}, "run_times": {"this_property": ["r²SCAN+SOC single point with band energies, 4 runs (17 atoms, 49 k-points): from 12 s (bands at 7 k-points) to 81 s (bands at 94 k-points) on 16 vCPUs, summing to 2.3 min.", "BoltzTraP2, band interpolation and Boltzmann transport, 3 runs (17 atoms, 17 bands): from 16 s (132 irreducible k-points) to 24 s (80 irreducible k-points) on 4 vCPUs (AMD EPYC), summing to 57 s.", "Together these used 40 vCPU-minutes."]}}